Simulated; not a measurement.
{"formula": "Ag3Zr2F14", "space_group": "P-1", "property": "band gap", "method": {"name": "HSE06, without phonons or spin–orbit coupling", "program": "dft", "known_error": "We have no test on such magnets, and in our tests on 44 magnetic insulators of 3d metals HSE06 missed the measured gap by 0.7 eV on average."}, "notes": ["Whether the gap is direct is judged in the zone of the magnetic cell, which is twice as large as the crystal's primitive cell and folds its bands.", "The remaining notes are on the crystal's structure and ground state.", "r²SCAN can choose the wrong magnetic order, or give one to a crystal that really has none."], "structure": {"cell": {"a": 5.647, "b": 5.703, "c": 9.253, "alpha": 87.9, "beta": 88.64, "gamma": 71.9}, "sites": [["Ag", "1a", 0, 0, 0], ["Ag", "2i", 0.1832, 0.1923, 0.6073], ["Zr", "2i", 0.4051, 0.4061, 0.214], ["F", "1b", 0, 0, 0.5], ["F", "1e", 0.5, 0.5, 0], ["F", "2i", 0.1556, 0.2868, 0.126], ["F", "2i", 0.1576, 0.5098, 0.3904], ["F", "2i", 0.1699, 0.7652, 0.1729], ["F", "2i", 0.3086, 0.8982, 0.8573], ["F", "2i", 0.3588, 0.419, 0.7113], ["F", "2i", 0.4957, 0.8614, 0.618]], "relaxed_in": "r²SCAN", "starting_structure": "a calculated one from the Materials Project"}, "values": {"band_gap_eV": 2.9, "gap_type": "indirect, but nearly direct", "least_direct_gap_eV": 2.92, "sizes_of_the_largest_moments_within_atomic_spheres_μB": {"Ag": 0.66}}, "ground_state": {"method": "r²SCAN", "program": "dft", "energy_above_hull_meV_per_atom": 25, "band_gap_eV": 1.01, "magnetic_order": "antiferromagnetic"}, "notes_on_the_results": {"notes": ["The remaining notes are on the crystal's structure and ground state.", "The crystal's relaxation began in space group C2/m with 19 atoms in the primitive cell, and didn't keep that symmetry."]}, "run_times": {"this_property": ["HSE06 single point with band energies (38 atoms, 16 k-points, bands at 6 k-points, spin-polarised): 2.1 min on 32 vCPUs (AMD EPYC)."]}}